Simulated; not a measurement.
{"formula": "Sr2ScAsO6", "space_group": "Fm-3m", "property": "dielectric response", "method": {"name": "r²SCAN perturbation theory, at 0 K", "program": "dft", "known_error": "In our tests against measurements, in r²SCAN, electronic permittivities under 5, in transition metals' compounds, were typically 10% off (4 crystals), and static ones from 20 to 40 were 16% off (20, mostly measured at room temperature)."}, "notes": ["The indices and the reflectance, at normal incidence, hold well below the gap and above the vibrations, and the polarisability is by Clausius and Mossotti's relation.", "Tensors have x along a and y in the plane of a and b, and a Born tensor is that of the atom at its site's listed position, with a row for each direction of the field.", "The listed frequencies are harmonic, at Γ and transverse, with each degenerate set given once. Stability away from Γ wasn't calculated.", "The remaining notes are on the crystal's structure and ground state.", "The gap in r²SCAN is typically 20 to 30% too narrow, by our tests."], "caution": "Some of these results are doubtful; see the notes after them.", "structure": {"cell": {"a": 7.811}, "sites": [["Sr", "8c", 0.25, 0.25, 0.25], ["Sc", "4a", 0, 0, 0], ["As", "4b", 0.5, 0.5, 0.5], ["O", "24e", 0.265, 0, 0]], "relaxed_in": "r²SCAN", "starting_structure": "a calculated one from the Alexandria database"}, "values": {"static_permittivity": 22.9, "electronic_permittivity": 4.03, "ionic_permittivity": 18.9, "refractive_index": 2.01, "principal_refractive_indices": [2.009, 2.009, 2.009], "birefringence": 0.0, "reflectance_below_the_gap": 0.112, "electronic_polarisability_Å3_per_formula_unit": 14.3, "static_permittivity_tensor": [[22.9, 0, 0], [0, 22.9, 0], [0, 0, 22.9]], "electronic_permittivity_tensor": [[4.03, 0, 0], [0, 4.03, 0], [0, 0, 4.03]], "born_charges_e": [{"site": "Sr", "mean": 2.54}, {"site": "Sc", "mean": 4.37}, {"site": "As", "mean": 5.25}, {"site": "O", "mean": -2.45, "tensor": [[-3.6, 0, 0], [0, -1.87, 0], [0, 0, -1.87]]}], "infrared_active_frequencies_cm-1": [149, 296, 417, 639], "permittivity_that_each_adds": [9.2, 7.88, 0.94, 0.88], "other_optical_frequencies_cm-1": [15, 141, 301, 460, 534, 813], "highest_polar_longitudinal_frequency_cm-1": 771}, "ground_state": {"method": "r²SCAN", "program": "dft", "energy_above_hull_meV_per_atom": 28, "magnetic_order": "none"}, "notes_on_the_results": {"notes": ["Of the 18.9 that the ions add to the mean permittivity, 9.20 comes from the vibration at 149 cm⁻¹ (kinetic energy 54% Sr, 29% O and 14% As) and 7.88 from that at 296 cm⁻¹ (59% Sc and 36% O). The polar vibrations' mean frequency, weighted by what each adds and taken over inverse squares, is 193 cm⁻¹.", "The lowest optical vibration's kinetic energy is 100% O, and the highest one's 100% O.", "The lowest frequency is too near zero to tell whether the crystal would distort, since for such a vibration a real one under 20 cm⁻¹ can't be told from an imaginary one.", "The structure's symmetry forbids piezoelectricity."]}, "run_times": {"this_property": ["r²SCAN DFPT Γ-point phonons, permittivity and Born charges with their ground state (10 atoms, 4×4×4 k-mesh, further k-points of its own for the field's response): 42 s on 4 vCPUs (Intel Xeon)."]}}